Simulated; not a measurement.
{"formula": "CuAlO2", "space_group": "R-3m", "property": "lattice thermal conductivity", "of": {"temperature_K": 600}, "method": {"name": "the phonons' Boltzmann equation with three-phonon, four-phonon and isotope scattering, and wave-like tunnelling between branches, on forces from r²SCAN", "program": "The DFT code, phono3py 4.13 and FourPhonon 1.3, with our own scripts for the force constants", "known_error": "In our test of r²SCAN near 300 K on 7 crystals with such strongly damped phonons, it was typically a factor of 1.4 from the measured value, and mostly too low."}, "notes": ["The crystal is taken as perfectly ordered, and any mixing of its elements on one kind of site, as in a solid solution, would usually lower the conductivity, and greatly if their masses differ widely.", "The conductivity is a mean over directions, for the perfect lattice as it is at 0 K, whether or not that survives to this temperature.", "The force constants were fitted to the forces in 108 randomly displaced supercells, with Born charges found by perturbation theory with r²SCAN.", "The strongest bonds set the cubic forces' share, which says little of a loosely held atom.", "The carriers' medians are weighted by the heat that each mode carries, and that of the free path needn't be the product of the other two. These medians follow whichever modes still carry the heat, so more scattering can raise them.", "Branches are counted from the lowest at each wavevector.", "The phonons' mesh has 3,969 wavevectors, and a listed mode's share of the heat is that of all its equivalent wavevectors together. The modes nearest Γ also stand for the longer waves that the mesh misses, so their shares, and those of the lowest frequencies, depend on the mesh. The four-phonon rates are sampled at random, so the lifetime and share of a mode that is scattered mostly that way can be far off.", "Tunnelling between branches is in the conductivity, and is left out of the shares of the heat and of the medians. Tunnelling isn't calculated again for any figure in grains, with one isotope or without four-phonon scattering.", "The grains' walls are taken to scatter every phonon.", "Wavevectors q are in the reciprocal axes of the conventional cell.", "The remaining notes are on the crystal's structure and ground state.", "r²SCAN puts Cu's and Ag's filled d levels too high, so such a compound's gap is typically 0.8 to 1.5 eV too narrow, and can close."], "caution": "Some of these results are doubtful; see the notes after them.", "structure": {"cell": {"a": 2.845, "c": 16.943}, "sites": [["Cu", "3a", 0, 0, 0], ["Al", "3b", 0, 0, 0.5], ["O", "6c", 0, 0, 0.1098]], "relaxed_in": "r²SCAN", "starting_structure": "a calculated one from the Materials Project"}, "values": {"conductivity_W_per_m_K": 25, "conductivity_by_axis_W_per_m_K": {"a": 24, "b": 24, "c": 28}, "isotopically_pure_conductivity_W_per_m_K": 25, "conductivity_in_100_nm_grains_W_per_m_K": 17, "lattice_thermal_diffusivity_mm2_per_s": 6.6, "isochoric_heat_capacity_MJ_per_m3_K": 3.79, "heat_carriers": {"median_free_path_nm": 21, "median_speed_km_per_s": 5.0, "median_lifetime_ps": 3.6, "percent_of_heat_capacity_that_carries_half_the_heat": 2.7}, "frequency_below_which_heat_is_carried_cm-1": {"50%": 164, "90%": 435}, "percent_of_heat_by_frequency_cm-1": {"0 to 50": 16, "50 to 100": 22, "100 to 150": 8, "150 to 200": 12, "200 to 250": 11, "250 to 300": 7, "300 to 350": 6, "350 to 400": 6, "400 to 450": 4, "450 to 500": 4, "over 500": 5}, "percent_of_heat_by_branch": {"1": 16, "2": 13, "3": 28, "4": 12, "5": 18, "6": 5, "7 to 12": 8}, "modes_that_carry_the_most_heat": [{"branch": 1, "at": "q = (1/21, 0, 0)", "equivalent_wavevectors": 6, "frequency_cm-1": 18, "speed_km_per_s": 3.0, "lifetime_ps": 340, "percent_of_heat": 3.4}, {"branch": 3, "at": "q = (1/21, 0, 1/3)", "equivalent_wavevectors": 6, "frequency_cm-1": 75, "speed_km_per_s": 9.6, "lifetime_ps": 24, "percent_of_heat": 2.3}, {"branch": 1, "at": "q = (0, 0, 1/3)", "equivalent_wavevectors": 2, "frequency_cm-1": 19, "speed_km_per_s": 2.9, "lifetime_ps": 550, "percent_of_heat": 2.1}, {"branch": 2, "at": "q = (0, 0, 1/3)", "equivalent_wavevectors": 2, "frequency_cm-1": 19, "speed_km_per_s": 2.9, "lifetime_ps": 550, "percent_of_heat": 2.1}, {"branch": 3, "at": "q = (0, 0, 1/3)", "equivalent_wavevectors": 2, "frequency_cm-1": 70, "speed_km_per_s": 11, "lifetime_ps": 38, "percent_of_heat": 1.9}, {"branch": 3, "at": "q = (0, 1/21, 1/3)", "equivalent_wavevectors": 6, "frequency_cm-1": 75, "speed_km_per_s": 9.7, "lifetime_ps": 18, "percent_of_heat": 1.8}, {"branch": 3, "at": "q = (1/21, 0, 0)", "equivalent_wavevectors": 6, "frequency_cm-1": 48, "speed_km_per_s": 6.8, "lifetime_ps": 29, "percent_of_heat": 1.5}, {"branch": 2, "at": "q = (1/21, 0, 1/3)", "equivalent_wavevectors": 6, "frequency_cm-1": 49, "speed_km_per_s": 5.5, "lifetime_ps": 37, "percent_of_heat": 1.1}], "heat_capacity_weighted_anharmonic_linewidth_percent_of_frequency": 5.4, "that_linewidth_without_four_phonon_scattering_percent": 1.2, "cubic_forces_at_classical_thermal_displacements_percent_of_harmonic": 20, "four_phonon_percent_of_heat_carrying_phonons_scattering": 16, "tunnelling_percent_of_conductivity": 1}, "ground_state": {"method": "r²SCAN", "program": "dft", "energy_above_hull_meV_per_atom": 0, "magnetic_order": "none"}, "notes_on_the_results": {"notes": ["The conductivity would be 25% higher without four-phonon scattering, and 2% lower in the relaxation-time approximation.", "Our own correction for the longest sound waves, which phono3py's mesh samples poorly, gives 8% of the conductivity.", "At 600 K its phonons are strongly damped. Heat then also shifts their frequencies, which is left out, and can change the value by a third or more.", "A separate calculation of its harmonic spectrum, by frozen waves, found no imaginary mode at its own wavevectors."]}, "run_times": {"this_property": ["Drawing of randomly displaced supercells: 1 s on 4 vCPUs (Intel Xeon).", "r²SCAN single point, 112 runs: from 4 s (16 atoms, 18 k-points) to 23 s (32 atoms, 24 k-points) on 4 vCPUs (AMD EPYC), summing to 17 min.", "r²SCAN DFPT permittivity and Born charges with their ground state (4 atoms, 400 k-points, 400-point k-mesh for the field's response in a reduced basis): 2.0 min on 4 vCPUs (Intel Xeon).", "phono3py and FourPhonon, phonon Boltzmann transport with three-phonon scattering and randomly sampled four-phonon processes, after a fit of force constants to given forces (4 atoms, 3,969 three-phonon q-points): 4.9 min on 16 vCPUs (AMD EPYC).", "Together these used 2.6 vCPU-hours."]}}